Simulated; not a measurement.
{"formula": "RbO3", "space_group": "P2_1", "property": "magnetic ground state among collinear orders", "method": {"name": "r²SCAN", "program": "dft", "known_error": "On insulators without a U in our tests, it told rightly whether a magnet has a net moment or is an antiferromagnet in 124 of 135, missed measured ordered moments by 0.4 μB on average, and gave an order to 9 of 22 that really have none. Its competing phases and elements may have used any of our builds. Put on one zero, their energies agreed within 0.13 meV per atom in nine of ten, but about one magnetic run in fifty ended in another state."}, "notes": ["The moments are spins alone, and a site's is that within a sphere whose radius is about 0.4 of its atom's shortest bond.", "A label such as O1 counts that element's sites, in the structure's order."], "caution": "Some of these results are doubtful; see the notes after them.", "structure": {"cell": {"a": 4.359, "b": 5.922, "c": 5.533, "beta": 99.9}, "sites": [["Rb", "2a", 0.0545, 0, 0.2285], ["O", "2a", 0.2261, 0.4933, 0.3248], ["O", "2a", 0.4841, 0.1821, 0.9073], ["O", "2a", 0.5139, 0.5338, 0.2759]], "relaxed_in": "r²SCAN", "starting_structure": "a calculated one from the Materials Cloud three-dimensional crystals database, as copied in the data set Massive Atomic Diversity"}, "values": {"magnetic_order": "antiferromagnetic", "kind_of_order_is_decided_in_this_method": true, "net_moment_μB_per_formula_unit": 0.0, "site_moments_μB": {"O1": [0.18, -0.18], "O2": [0.19, -0.19], "O3": [0.29, -0.29]}, "list_of_orders": [{"order": "spins opposed in all of the O2–O3 pairs at 2.90 Å, all of the O1–O3 pairs at 3.08 Å and all at 3.57 Å", "energy_meV_per_magnetic_atom": -0.8}, {"order": "the ground state's order (spins opposed in all of the O2–O3 pairs at 2.90 Å, none of the O1–O3 pairs at 3.08 Å and all at 3.57 Å)", "energy_meV_per_magnetic_atom": -0.7}, {"order": "spins opposed in all of the O2–O3 pairs at 2.90 Å, none of the O1–O3 pairs at 3.08 Å and none at 3.57 Å", "energy_meV_per_magnetic_atom": -0.7}, {"order": "parallel spins", "energy_meV_per_magnetic_atom": 0}]}, "ground_state": {"method": "r²SCAN", "program": "dft", "energy_above_hull_meV_per_atom": 45}, "notes_on_the_results": {"notes": ["By their coarse meshes of k-points, the list's energies can be several meV off.", "Spins are parallel out to 2.25 Å, and opposed in all of the O2–O3 pairs at 2.90 Å and in none of the O1–O3 pairs at 3.08 Å. The spins form (001) layers 1.0 to 2.2 Å apart, two up and two down.", "This is the lowest state found from 13 collinear starts. The list's distances and energies, per O, are from rougher runs with fewer k-points, on the structure relaxed from parallel spins. With the full k-points, and relaxed only where that promised a gain, this state lies 0.7 meV per O below parallel spins. Relaxing this order promised next to no gain, so its structure is the one to which the parallel start relaxed. The order that is lowest in the list has no final run to set against this one, so the pattern of the opposed spins is in doubt. The list leaves out further states, from −0.7 up.", "Where a spin is spread over several atoms, as here, the gap in r²SCAN was typically about half of HSE06's in our tests."]}}